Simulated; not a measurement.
{"formula": "MnPd3In2", "space_group": "Cmmm", "property": "electric field gradients and quadrupole couplings", "method": {"name": "r²SCAN", "program": "our DFT code", "known_error": "In our tests on 74 crystals, none a known magnet or with a U, 83 quadrupole couplings lay typically 10% from the measured ones, but small ones can be far off, and in four salts with nearly degenerate d orbitals Fe's Mössbauer splittings were mostly 1.6 to 3 times too large."}, "notes": ["The gradients are for atoms at rest. Vzz is the tensor's principal value of largest size. A coupling is the size of eQVzz/h, for the isotope's tabulated quadrupole moment Q (Stone, IAEA, INDC(NDS)-0833, 2021). A site's number counts its element's sites in the structure's order.", "Spin–orbit coupling is left out, which can move the gradients at and beside In. In our tests it moved some heavy elements' by next to nothing, and Bi's in Bi₂Se₃ by over half.", "The gradients are those of the magnetic state, whose order, uneven filling of the orbitals or slight distortion can give a site a gradient or an asymmetry that the structure's symmetry forbids. Where it makes a site's atoms differ, the largest is given. An NQR line leaves out the hyperfine field of that order, which would split it.", "The remaining notes are on the crystal's structure and ground state.", "r²SCAN can give a metal moments that are too large, or that the real one lacks, and can choose the wrong order."], "caution": "Some of these results are doubtful; see the notes after them.", "values": {"sites": {"Mn": {"Vzz_1e21_V_per_m2": -0.65, "asymmetry": 0.4, "isotope": "55Mn", "quadrupole_coupling_size_MHz": 5.18, "highest_NQR_line_MHz": 1.51}, "Pd1": {"Vzz_1e21_V_per_m2": -0.76, "asymmetry": 0.35, "isotope": "105Pd", "quadrupole_coupling_size_MHz": 12.1, "highest_NQR_line_MHz": 3.54}, "Pd2": {"Vzz_1e21_V_per_m2": 1.16, "asymmetry": 0.22, "isotope": "105Pd", "quadrupole_coupling_size_MHz": 18.4, "highest_NQR_line_MHz": 5.48}, "In1": {"Vzz_1e21_V_per_m2": 4.16, "asymmetry": 0.09, "Vzz_axis": "along c", "isotope": "115In", "quadrupole_coupling_size_MHz": 77.6, "highest_NQR_line_MHz": 12.9}, "In2": {"Vzz_1e21_V_per_m2": -2.01, "asymmetry": 0.76, "Vzz_axis": "at 35° to its shortest bond (to Pd)", "isotope": "115In", "quadrupole_coupling_size_MHz": 37.5, "highest_NQR_line_MHz": 5.95}, "In3": {"Vzz_1e21_V_per_m2": -3.7, "asymmetry": 0.5, "Vzz_axis": "along c", "isotope": "115In", "quadrupole_coupling_size_MHz": 69.0, "highest_NQR_line_MHz": 11.3}}}, "structure": {"cell": {"a": 4.581, "b": 13.76, "c": 6.34}, "sites": [["Mn", "4i", 0, 0.1684, 0], ["Pd", "4k", 0, 0, 0.2469], ["Pd", "8n", 0, 0.3309, 0.2412], ["In", "2b", 0.5, 0, 0], ["In", "2c", 0.5, 0, 0.5], ["In", "4j", 0, 0.167, 0.5]], "relaxed_in": "r²SCAN", "starting_structure": "a calculated one from the Alexandria database"}, "ground_state": {"method": "r²SCAN", "program": "our DFT code", "energy_above_hull_meV_per_atom": 14, "magnetic_order": "antiferromagnetic"}, "notes_on_the_results": {"notes": ["By Löwdin's projections, In1's p orbital along the axis of Vzz holds 0.71 electrons, and the two across it 0.87 each on average; In2's p orbital along the axis of Vzz holds 0.74 electrons, and the two across it 0.73 each on average; In3's p orbital along the axis of Vzz holds 0.88 electrons, and the two across it 0.72 each on average. These counts move charge from anions to cations, so they compare only between sites with like neighbours, and to about 0.03 electron. In our tests an imbalance of under 0.2 electron followed the gradient poorly.", "The gradient at Pd1 and Pd2 is what is left of large parts that cancel. In our repeats of gradients over 0.3 × 10²¹ V/m² that passed our other checks, our DFT code's and VASP's sizes differed by over a quarter at 3 of 36 sites of Pd and 12 of 55 of Pt.", "At Mn, Pd1 and Pd2, a coarser mesh of k-points may change the gradient by up to a quarter, or by 0.04 × 10²¹ V/m² where it is small.", "The remaining notes are on the crystal's structure and ground state.", "In its magnetic order, a distortion strains the crystal by up to 1.6% and shifts atoms by up to 0.06 Å, which is averaged out in the structure that is given."]}, "run_times": {"this_property": ["Our DFT code, r²SCAN single point with electric field gradients, 2 runs (24 atoms, spin-polarised): 73 s (240 k-points) and 2.3 min (504 k-points) on 16 vCPUs (AMD EPYC).", "Our DFT code, r²SCAN single point (24 atoms, 270 k-points, spin-polarised): 1.8 min on 16 vCPUs (AMD EPYC).", "Together these used 85 vCPU-minutes."]}}